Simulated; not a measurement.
{"series": "The ions of M(C4H6)(CO)2, in the gas", "what_changes": "the central atom, M", "about": "These values are gathered from the members' own records, and the series may have further members that aren't given here. A pair of members is compared in the methods that have both. The methods disagree on it if two put it in opposite orders, each by more than any stated margin, and it's otherwise too close to tell if one is within that margin. Signs are counted likewise. A percentage is null where the mean size is within the margin. Agreement between methods doesn't show that they're right.", "quantities": [{"quantity": "the vertical ionisation energy, in eV", "methods_and_checks": ["Single points in PySCF, in a triple-zeta basis with diffuse functions (quadruple zeta for CCSD(T)), on ωB97X-D3(BJ) structures, with a shared spin–orbit shift and, unless the value is vertical, zero-point energy. A member may never have been made. The check that follows covers only the members that are marked as within it. On 24 measured vertical ionisation energies of transition metals' compounds (d⁰ and d¹⁰ halides and oxides, metallocenes and two carbonyls), ωB97M-V is off by a mean of 0.22 eV (2.3%), which passes the limit of 5% that was set beforehand, as do its trends."], "members": [{"member": "Mo(C4H6)(CO)2", "ωB97M-V": 7.24, "PBE0-D3(BJ)": 7.33, "r²SCAN-D4": 7.36, "B2GP-PLYP-D3(BJ)": 7.48, "CCSD(T)": 7.4}, {"member": "Fe(C4H6)(CO)2", "note": "The methods disagree on the spin of Fe(C4H6)(CO)2: the singlet is lower in r²SCAN-D4 and B2GP-PLYP-D3(BJ), by up to 0.87 eV. The relaxed Fe(C4H6)(CO)2 is taken as the triplet in every method. In the reference determinant of B2GP-PLYP-D3(BJ), Fe(C4H6)(CO)2⁺ at the neutral's structure is a mixture of spins (⟨S²⟩ is 4.18, against 3.75 for a pure quartet), which makes B2GP-PLYP-D3(BJ) less sure. Its own record has more doubts.", "ωB97M-V": 7.39, "PBE0-D3(BJ)": 7.52, "r²SCAN-D4": 7.84, "B2GP-PLYP-D3(BJ)": 7.73}, {"member": "Ru(C4H6)(CO)2", "ωB97M-V": 8.07, "PBE0-D3(BJ)": 8.13, "r²SCAN-D4": 8.17, "B2GP-PLYP-D3(BJ)": 8.35}], "agreement": {"margin": 0.05, "all methods": {"on_each_member's_sign": {"agree": 3, "disagree": 0}, "on_each_pair's_order": {"agree": 3, "disagree": 0}}, "PBE0-D3(BJ) against ωB97M-V": {"on_each_member's_sign": {"agree": 3, "disagree": 0}, "on_each_pair's_order": {"agree": 3, "disagree": 0}, "mean_difference": 0.0933, "mean_absolute_difference_as_percent_of_the_mean_size": 1.2, "mean_absolute_difference_in_changes_between_members_as_percent_of_their_mean_size": 8.4}, "r²SCAN-D4 against ωB97M-V": {"on_each_member's_sign": {"agree": 3, "disagree": 0}, "on_each_pair's_order": {"agree": 3, "disagree": 0}, "mean_difference": 0.223, "mean_absolute_difference_as_percent_of_the_mean_size": 3.0, "mean_absolute_difference_in_changes_between_members_as_percent_of_their_mean_size": 42.2}, "B2GP-PLYP-D3(BJ) against ωB97M-V": {"on_each_member's_sign": {"agree": 3, "disagree": 0}, "on_each_pair's_order": {"agree": 3, "disagree": 0}, "mean_difference": 0.287, "mean_absolute_difference_as_percent_of_the_mean_size": 3.8, "mean_absolute_difference_in_changes_between_members_as_percent_of_their_mean_size": 12.0}}}, {"quantity": "the adiabatic ionisation energy, in eV", "methods_and_checks": ["Single points in PySCF, in a triple-zeta basis with diffuse functions (quadruple zeta for CCSD(T)), on ωB97X-D3(BJ) structures, with a shared spin–orbit shift and, unless the value is vertical, zero-point energy. A member may never have been made. Each ion has the lowest form that any start reached. Other isomers weren't searched for, and may lie lower. The check that follows covers only the members that are marked as within it. On 23 measured adiabatic ionisation energies of transition metals' compounds (small oxides, carbonyls, Cp compounds and three monofluorides), ωB97M-V is off by a mean of 0.22 eV (2.9%), which passes the limit of 5% that was set beforehand, as do its trends."], "members": [{"member": "Mo(C4H6)(CO)2", "note": "The quartet of Mo(C4H6)(CO)2⁺ lies too close to its doublet to be sure of its spin.", "ωB97M-V": 6.92, "PBE0-D3(BJ)": 7.12, "r²SCAN-D4": 7.21, "B2GP-PLYP-D3(BJ)": 7.28, "CCSD(T)": 7.17}, {"member": "Fe(C4H6)(CO)2", "note": "The methods disagree on the spin of Fe(C4H6)(CO)2: the singlet is lower in r²SCAN-D4 and B2GP-PLYP-D3(BJ), by up to 0.87 eV. The relaxed Fe(C4H6)(CO)2 is taken as the triplet in every method. In the reference determinant of B2GP-PLYP-D3(BJ), Fe(C4H6)(CO)2 is a mixture of spins (⟨S²⟩ is 2.71, against 2.00 for a pure triplet), which makes B2GP-PLYP-D3(BJ) less sure. Its own record has more doubts.", "ωB97M-V": 6.71, "PBE0-D3(BJ)": 6.82, "r²SCAN-D4": 6.97, "B2GP-PLYP-D3(BJ)": 6.39}, {"member": "Ru(C4H6)(CO)2", "ωB97M-V": 6.99, "PBE0-D3(BJ)": 7.13, "r²SCAN-D4": 7.31, "B2GP-PLYP-D3(BJ)": 7.42}], "agreement": {"margin": 0.05, "all methods": {"on_each_member's_sign": {"agree": 3, "disagree": 0}, "on_each_pair's_order": {"agree": 2, "disagree": 0, "too_close_to_tell": 1}}, "PBE0-D3(BJ) against ωB97M-V": {"on_each_member's_sign": {"agree": 3, "disagree": 0}, "on_each_pair's_order": {"agree": 2, "disagree": 0, "too_close_to_tell": 1}, "mean_difference": 0.15, "mean_absolute_difference_as_percent_of_the_mean_size": 2.2, "mean_absolute_difference_in_changes_between_members_as_percent_of_their_mean_size": 32.1}, "r²SCAN-D4 against ωB97M-V": {"on_each_member's_sign": {"agree": 3, "disagree": 0}, "on_each_pair's_order": {"agree": 3, "disagree": 0}, "mean_difference": 0.29, "mean_absolute_difference_as_percent_of_the_mean_size": 4.2, "mean_absolute_difference_in_changes_between_members_as_percent_of_their_mean_size": 21.4}, "B2GP-PLYP-D3(BJ) against ωB97M-V": {"on_each_member's_sign": {"agree": 3, "disagree": 0}, "on_each_pair's_order": {"agree": 3, "disagree": 0}, "mean_difference": 0.157, "mean_absolute_difference_as_percent_of_the_mean_size": 5.4, "mean_absolute_difference_in_changes_between_members_as_percent_of_their_mean_size": 267.9}}}, {"quantity": "the adiabatic electron affinity, in eV", "methods_and_checks": ["Single points in PySCF, in a triple-zeta basis with diffuse functions (quadruple zeta for CCSD(T)), on ωB97X-D3(BJ) structures, with a shared spin–orbit shift and, unless the value is vertical, zero-point energy. A member may never have been made. Each ion has the lowest form that any start reached. Other isomers weren't searched for, and may lie lower. The check that follows covers only the members that are marked as within it. On 36 measured adiabatic electron affinities of transition metals' compounds (mostly oxides and carbonyls, with only two halides), ωB97M-V is off by a mean of 0.20 eV (9.8%), which passes the limit of 12% that was set beforehand, as do its trends."], "members": [{"member": "Mo(C4H6)(CO)2", "ωB97M-V": 1.33, "PBE0-D3(BJ)": 1.42, "r²SCAN-D4": 1.52, "B2GP-PLYP-D3(BJ)": 1.41, "CCSD(T)": 1.44}, {"member": "Fe(C4H6)(CO)2", "note": "The methods disagree on the spin of Fe(C4H6)(CO)2: the singlet is lower in r²SCAN-D4 and B2GP-PLYP-D3(BJ), by up to 0.87 eV. The relaxed Fe(C4H6)(CO)2 is taken as the triplet in every method. In the reference determinant of B2GP-PLYP-D3(BJ), Fe(C4H6)(CO)2 is a mixture of spins (⟨S²⟩ is 2.71, against 2.00 for a pure triplet), which makes B2GP-PLYP-D3(BJ) less sure. Its own record has more doubts.", "ωB97M-V": 1.46, "PBE0-D3(BJ)": 1.63, "r²SCAN-D4": 1.98, "B2GP-PLYP-D3(BJ)": 1.94}, {"member": "Ru(C4H6)(CO)2", "ωB97M-V": 1.2, "PBE0-D3(BJ)": 1.31, "r²SCAN-D4": 1.43, "B2GP-PLYP-D3(BJ)": 1.32}], "agreement": {"margin": 0.05, "all methods": {"on_each_member's_sign": {"agree": 3, "disagree": 0}, "on_each_pair's_order": {"agree": 3, "disagree": 0}}, "PBE0-D3(BJ) against ωB97M-V": {"on_each_member's_sign": {"agree": 3, "disagree": 0}, "on_each_pair's_order": {"agree": 3, "disagree": 0}, "mean_difference": 0.123, "mean_absolute_difference_as_percent_of_the_mean_size": 9.3, "mean_absolute_difference_in_changes_between_members_as_percent_of_their_mean_size": 30.8}, "r²SCAN-D4 against ωB97M-V": {"on_each_member's_sign": {"agree": 3, "disagree": 0}, "on_each_pair's_order": {"agree": 3, "disagree": 0}, "mean_difference": 0.313, "mean_absolute_difference_as_percent_of_the_mean_size": 23.6, "mean_absolute_difference_in_changes_between_members_as_percent_of_their_mean_size": 126.9}, "B2GP-PLYP-D3(BJ) against ωB97M-V": {"on_each_member's_sign": {"agree": 3, "disagree": 0}, "on_each_pair's_order": {"agree": 3, "disagree": 0}, "mean_difference": 0.227, "mean_absolute_difference_as_percent_of_the_mean_size": 17.0, "mean_absolute_difference_in_changes_between_members_as_percent_of_their_mean_size": 153.8}}}, {"quantity": "the peak of the total cross section for ionisation by electrons, in Å²", "methods_and_checks": ["The binary-encounter-Bethe (BEB) model, on PySCF's Hartree–Fock orbitals with its threshold moved to DFT's ionisation energy, or on G₀W₀'s levels from ωB97X-D3(BJ). Both have core potentials beyond Ne. On 1 measured peak cross section of a transition metal's compound, BEB on Hartree–Fock's levels is off by 0.30 Å² (2.0%), but that is too few to judge."], "members": [{"member": "Mo(C4H6)(CO)2", "BEB on Hartree–Fock's levels": 20.6, "BEB on G₀W₀'s levels": 23.7}, {"member": "Fe(C4H6)(CO)2", "note": "The methods disagree on the spin of Fe(C4H6)(CO)2: the singlet is lower in r²SCAN-D4 and B2GP-PLYP-D3(BJ), by up to 0.87 eV. The relaxed Fe(C4H6)(CO)2 is taken as the triplet in every method. In the reference determinant of B2GP-PLYP-D3(BJ), Fe(C4H6)(CO)2 is a mixture of spins (⟨S²⟩ is 2.71, against 2.00 for a pure triplet), which makes B2GP-PLYP-D3(BJ) less sure.", "BEB on Hartree–Fock's levels": 16.7, "BEB on G₀W₀'s levels": 20.7}, {"member": "Ru(C4H6)(CO)2", "BEB on Hartree–Fock's levels": 19.6, "BEB on G₀W₀'s levels": 23.1}], "agreement": {"BEB on G₀W₀'s levels against BEB on Hartree–Fock's levels": {"on_each_member's_sign": {"agree": 3, "disagree": 0}, "on_each_pair's_order": {"agree": 3, "disagree": 0}, "mean_difference": 3.53, "mean_absolute_difference_as_percent_of_the_mean_size": 18.6, "mean_absolute_difference_in_changes_between_members_as_percent_of_their_mean_size": 23.1}}}, {"quantity": "the mean static electronic polarisability, in Å³", "methods_and_checks": ["ωB97M-V without its VV10 term, in PySCF, with all electrons in x2c-TZVPPall and diffuse functions. The polarisability is the electronic part alone, from the dipole in small static fields. The check that follows covers only the members that are marked as within it. On 16 measured polarisabilities (of hydrides, halides, three metallocenes and OsO4), ωB97M-V is off by a mean of 0.31 Å³ (3.6%), which passes the limit of 6% that was set beforehand, as do its trends."], "members": [{"member": "Mo(C4H6)(CO)2", "ωB97M-V": 18.1}, {"member": "Fe(C4H6)(CO)2", "note": "The methods disagree on the spin of Fe(C4H6)(CO)2: the singlet is lower in r²SCAN-D4 and B2GP-PLYP-D3(BJ), by up to 0.87 eV. The relaxed Fe(C4H6)(CO)2 is taken as the triplet in every method. In the reference determinant of B2GP-PLYP-D3(BJ), Fe(C4H6)(CO)2 is a mixture of spins (⟨S²⟩ is 2.71, against 2.00 for a pure triplet), which makes B2GP-PLYP-D3(BJ) less sure.", "ωB97M-V": 16.6}, {"member": "Ru(C4H6)(CO)2", "ωB97M-V": 16.7}]}]}